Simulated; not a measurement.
{"formula": "V4MnRu", "space_group": "P4/mmm", "property": "orbital make-up of the electronic states", "method": {"name": "r²SCAN, with Löwdin's projections of the states", "program": "our DFT code", "known_error": "In our tests on 61 crystals, our DFT code and VASP agreed within 0.05 eV on a centre and 1 point on a share nine times in ten, but another choice of orbitals often changes a share by 10 to 60% of itself, and typically moves a centre by 0.1 eV, or by 0.3 for an early metal's d and 0.7 for a metal's p."}, "notes": ["Our DFT code projects the states on free atoms' orbitals, made orthogonal by Löwdin's method, and our own script averages over energy, so counts and shares are approximate.", "A shell's centre is the mean energy of the middle 80% of its filled states, over all its element's atoms, and its marks are the means around their 10% and 90% points. Its count includes its share of the bonds, so a formally empty shell has one too.", "Energies are from the Fermi level, and states are counted down to −12 eV, or −17 for V 3d. A shell may have gaps between its marks, so its centre is a mean and needn't be a level. Weight in a distant band can pull a mark far out, and the centre too.", "Densities of states are of both spins, and are converged to about 5%, except beside narrow peaks and in dips. Those at the Fermi level are averaged over about 0.1 eV, so beside a steep edge they take in its tail.", "The rest of the states lies in shells that aren't named, such as most elements' outer s, or in no orbital, as between the atoms. Most metals' empty p shells aren't projected on, so their neighbours' counts and shares take in part of that weight.", "The remaining notes are on the crystal's structure and ground state.", "r²SCAN can give a metal moments that are too large, or that the real one lacks, and can choose the wrong order."], "values": {"filled_shells": {"V 3d": {"electrons_per_atom": 3.9, "centre_eV": -1.93, "lower_mark_eV": -3.9, "upper_mark_eV": -0.6}, "Mn 3d": {"electrons_per_atom": 5.8, "centre_eV": -2.37, "lower_mark_eV": -3.6, "upper_mark_eV": -1.0}, "Ru 4d": {"electrons_per_atom": 7.3, "centre_eV": -3.4, "lower_mark_eV": -4.8, "upper_mark_eV": -1.6}}, "states_at_the_fermi_level_per_eV_per_atom": 0.45, "mean_states_per_eV_per_atom_in_ranges_from_the_fermi_level": {"−1.5 to 0 eV": 1.11, "−0.3 to 0 eV": 0.46, "0 to 0.3 eV": 0.41, "0 to 1.5 eV": 1.1}, "shares_at_the_fermi_level_percent": {"V 3d": 65, "Mn 3d": 12, "Ru 4d": 7, "the rest": 17}, "states_at_the_fermi_level_per_eV_per_atom_of_its_element": {"V 3d": 0.44, "Mn 3d": 0.31, "Ru 4d": 0.18}}, "structure": {"cell": {"a": 2.956, "c": 8.99}, "sites": [["V", "2g", 0, 0, 0.3306], ["V", "2h", 0.5, 0.5, 0.1639], ["Mn", "1a", 0, 0, 0], ["Ru", "1d", 0.5, 0.5, 0.5]], "relaxed_in": "r²SCAN", "starting_structure": "a calculated one from the Open Quantum Materials Database"}, "ground_state": {"method": "r²SCAN", "program": "our DFT code", "energy_above_hull_meV_per_atom": 27, "magnetic_order": "antiferromagnetic"}, "notes_on_the_results": {"notes": ["Within 1.5 eV of the Fermi level the density of states, per eV and atom and averaged over about 0.1 eV, is highest (1.78) at −1.35 eV. Within 1.5 eV of the Fermi level it is lowest (0.40) at +0.15 eV."]}, "run_times": {"this_property": ["Our DFT code, r²SCAN single point with density of states (12 atoms, 432 k-points, 1,936-point k-mesh for the density of states, spin-polarised): 64 s on 16 vCPUs (AMD EPYC)."]}}